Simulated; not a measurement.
{"formula": "CrFeCoNi", "space_group": "Pm", "property": "plasma frequency and Fermi velocity", "method": {"name": "r²SCAN", "program": "The DFT code and BoltzTraP2 26.3.1", "known_error": "In our tests on 28 metals, its plasma frequencies missed the measured ones by 13% in the median and were mostly too high, most of all in the magnets Fe and FeSn, at 1.7 and 2.6 times the measured."}, "notes": ["BoltzTraP2 interpolated the bands from 1556 irreducible k-points. The sums over the Fermi surface are at 300 K, without spin–orbit coupling. The plasma frequency is Drude's, unscreened. All electrons are taken to have one mean free path λ, which isn't calculated. Correlations that make electrons heavier are left out.", "These are the figures of the magnetic order that is given, and can change much with that order.", "The remaining notes are on the crystal's structure and ground state.", "r²SCAN puts the magnetic metals Cr, Fe and Co too low in energy beside many of their compounds, so one that has been made can seem unstable, most of all where that element is among its competing phases.", "r²SCAN can give a metal moments that are too large, or that the real one lacks, and can choose the wrong order."], "values": {"plasma_frequency_eV": 3.32, "rms_fermi_velocity_1e5_m_per_s": 2.56, "resistivity_times_mean_free_path_1e-16_ohm_m2": 14.7, "lowest_plasma_frequency_eV": 3.06, "highest_plasma_frequency_eV": 3.71, "resistivity_times_mean_free_path_along_best_axis_1e-16_ohm_m2": 11.9, "resistivity_times_mean_free_path_along_worst_axis_1e-16_ohm_m2": 17.9, "spin_polarisation_of_current_percent": 60}, "structure": {"cell": {"a": 4.443, "b": 4.093, "c": 5.042, "beta": 89.91}, "sites": [["Cr", "1a", 0, 0, 0], ["Cr", "1b", 0.3129, 0.5, 0.5197], ["Fe", "1a", 0.4843, 0, 0.2682], ["Fe", "1b", 0.8267, 0.5, 0.2625], ["Co", "1a", 0.495, 0, 0.7639], ["Co", "1a", 0.9684, 0, 0.5139], ["Ni", "1b", 0.3308, 0.5, 0.0113], ["Ni", "1b", 0.8129, 0.5, 0.7633]], "relaxed_in": "r²SCAN", "starting_structure": "a calculated one from the Alexandria database"}, "ground_state": {"method": "r²SCAN", "program": "dft", "energy_above_hull_meV_per_atom": 219, "magnetic_order": "ferrimagnetic"}, "notes_on_the_results": {"notes": ["The plasma frequency is 3.71 eV along b, 3.14 at 10° from the normal to the ab plane and 3.06 at 10° from a, with a root mean square of 3.32.", "The resistivity times λ is 11.9 × 10⁻¹⁶ Ω m² along b, 15.5 at 9° from the normal to the bc plane and 17.9 at 9° from c, with a harmonic mean of 14.7.", "The mean plasma frequency is 2.96 eV for the majority spin and 1.49 eV for the minority spin, which add in squares. In these sums the two spins have 0.24 and 0.50 states per eV and atom, with root-mean-square velocities of 4.05 and 1.40 × 10⁵ m/s. With one relaxation time, the current's spin polarisation is 60%, in favour of the majority spin."]}, "run_times": {"this_property": ["r²SCAN single point with band energies, 8 runs (8 atoms, 896 k-points, spin-polarised): from 29 s (bands at 320 k-points) to 2.3 min (bands at 519 k-points) on 16 vCPUs, summing to 8.9 min.", "BoltzTraP2, band interpolation and Boltzmann transport, 3 runs (8 atoms, 15 bands): from 10 s (627 irreducible k-points) to 16 s (1,556 irreducible k-points) on 4 vCPUs (AMD EPYC), summing to 37 s.", "Together these used 2.4 vCPU-hours."]}}